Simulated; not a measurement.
{"material": "amorphous Si₅₇N₄₃ at 2.342 g/cm³", "family": "covalent amorphous films", "design": {"base": "Si", "second": "N", "second_percent": 43, "third": null, "third_percent": 0, "fourth": null, "fourth_percent": 0, "packing": 84}, "nominal_atomic_percent": {"N": 43.0, "Si": 57.0}, "method": "One cell of this glass, which learned potentials quenched from the melt and DFT then relaxed. One cell's values scatter about the glass's. Springs hindered gas molecules from forming while it was hot, and where there is Si they also hinder any O from bonding to C or H. The density is an input. So fast a quench leaves far more dangling bonds than a real film has, and the composition may really crystallise or unmix. VASP then calculated the cells in r²SCAN+rVV10 at one k-point, without spin. A cell counts as relaxed if no force is over 0.15 eV/Å. A learned potential proposes how the ions follow a strain or a field, and directions in which it slides are pinned. That can leave one cell's modulus a fifth too high. The moduli are Voigt's averages, an upper bound. Neighbours are counted within 0.4 Å of the sum of their covalent radii but not across four-membered rings, and their means are over the atoms other than hydrogen. The mean bond length averages each kind of bond's median, and leaves out bonds to hydrogen. The formation energy is from the elements' crystals and molecules, whose runs had their own cutoff and k-meshes, with no correction. The electrons' responses are plain r²SCAN's. The spectrum is of independent electrons on a finer mesh, with the empty bands raised by HSE06's shift. The index is at 633 nm, from ε∞ in a finite field, with that spectrum's dispersion. A defect's absorption can pull a cell's index below √ε∞.", "check_against_measurements": {"summary": "Against measurements on deposited films, at their measured densities, this method's mean error, and its root-mean-square error in a change, were: Young's modulus 15% high and 31% (9 cases, and 4 with no value); index 31% high and 76% (10 cases, and 7 with no value); dielectric constant κ 4% low and 23% (13 cases, and 1 with no value). Over amorphous materials of all sorts, they were 1% high and 2% for 50 bond lengths, and 1% high and 13% for 53 coordination numbers. The index did no better than predicting no change. No formation energy or thermal conductivity was compared.", "properties": {"Young's modulus": {"bar": "missed, with an error in a change of 31%, against a bar of 22% and 143% for predicting no change", "least_change_taken_as_resolved": "37%"}, "dielectric constant κ": {"bar": "missed, with an error in a change of 23%, against a bar of 15% and 40% for predicting no change", "least_change_taken_as_resolved": "27%"}, "mean bond length": {"bar": "missed, with an error in a change of 2.7% among films, against a bar of 2% and 22% for predicting no change", "least_change_taken_as_resolved": "4%"}, "mean coordination number": {"bar": "missed, with an error in a change of 13% (15% among films), against a bar of 10% and 69% for predicting no change", "least_change_taken_as_resolved": "17%"}}, "failed": {"refractive index": "an error in a change of 76%, against a bar of 3.5% and 18% for predicting no change"}}, "doubts": ["Its gap in r²SCAN is under 0.25 eV on the spectrum's finer mesh, and defect levels often inflate such a cell's ε∞, which here is 6.5."], "atoms_in_the_cell": {"N": 44, "Si": 58}, "density_g_per_cm3": 2.342, "youngs_modulus_gpa": 159.925, "mean_coordination": 3.431, "mean_bond_length_angstrom": 1.925, "formation_energy_ev_per_atom": -0.646, "pressure_gpa": -7.522, "static_dielectric_constant": 9.815, "refractive_index": 2.699, "bulk_modulus_gpa": 85.226, "shear_modulus_gpa": 67.351, "electronic_dielectric_constant": 6.493, "hse06_gap_between_levels_at_gamma_ev": 0.725, "failures": [], "structure_from_the_learned_potential": {"cubic_cell_side_angstrom": 11.676, "positions_angstrom": {"N": [[10.681, 5.896, 7.688], [7.589, 9.736, 10.5], [5.507, 5.605, 0.835], [2.298, 11.026, 8.977], [2.811, 10.593, 5.121], [6.16, 5.798, 9.743], [6.87, 6.166, 6.986], [4.203, 1.076, 0.113], [0.83, 11.614, 3.396], [0.851, 6.486, 9.66], [5.31, 3.75, 7.731], [4.644, 1.109, 2.991], [4.303, 5.618, 5.912], [5.803, 8.329, 8.688], [4.73, 10.506, 10.228], [7.361, 11.666, 2.664], [8.566, 7.269, 8.931], [10.561, 7.721, 11.353], [0.678, 1.226, 7.74], [1.996, 1.622, 1.647], [5.904, 7.776, 2.806], [4.574, 1.226, 5.906], [8.732, 9.184, 1.365], [0.097, 3.736, 6.174], [2.856, 8.247, 8.541], [4.257, 1.333, 8.815], [1.027, 9.116, 10.501], [2.666, 10.243, 0.741], [8.006, 6.911, 11.551], [5.452, 10.348, 4.407], [11.593, 9.839, 1.284], [5.85, 8.193, 11.666], [2.802, 3.204, 6.994], [1.715, 5.893, 7.073], [0.602, 0.204, 10.976], [5.266, 10.419, 1.471], [2.055, 2.073, 10.303], [3.974, 3.521, 1.713], [3.544, 5.522, 8.644], [9.839, 11.402, 2.692], [7.472, 8.397, 5.22], [4.424, 3.711, 10.611], [4.522, 10.41, 7.356], [1.61, 1.655, 4.962]], "Si": [[5.089, 8.667, 1.542], [6.846, 3.346, 4.757], [2.219, 6.611, 8.593], [4.193, 10.993, 0.183], [8.751, 9.575, 4.884], [11.502, 6.539, 4.373], [2.462, 8.964, 4.406], [4.384, 11.084, 5.717], [11.09, 3.529, 0.272], [6.353, 6.465, 11.326], [0.654, 7.503, 11.021], [7.8, 4.635, 2.961], [2.1, 6.502, 1.016], [11.643, 8.858, 4.749], [7.652, 8.66, 0.062], [1.629, 9.413, 8.898], [1.099, 10.373, 0.008], [4.382, 8.63, 7.685], [5.862, 4.849, 6.414], [10.405, 3.559, 5.045], [10.289, 8.917, 0.798], [9.325, 6.8, 10.431], [11.479, 9.215, 7.289], [3.805, 4.342, 3.311], [4.8, 2.21, 4.387], [5.661, 11.34, 2.903], [3.785, 2.084, 10.375], [1.07, 1.733, 0.104], [4.284, 2.293, 7.34], [11.314, 10.572, 2.912], [11.469, 11.544, 6.809], [2.845, 8.745, 1.846], [1.335, 0.758, 9.368], [8.11, 6.94, 5.949], [1.1, 1.637, 3.194], [11.05, 5.514, 9.391], [9.195, 11.555, 6.195], [1.364, 5.305, 2.955], [4.206, 7.446, 5.633], [4.9, 4.683, 9.236], [4.108, 4.646, 0.431], [3.135, 4.922, 7.041], [1.277, 2.477, 6.495], [6.022, 9.353, 10.098], [9.711, 7.379, 7.588], [4.017, 11.254, 8.802], [6.865, 6.923, 8.558], [9.244, 3.06, 1.671], [8.747, 1.082, 2.967], [5.766, 5.947, 2.555], [8.71, 1.923, 5.184], [0.177, 5.475, 6.476], [3.731, 1.807, 1.632], [8.487, 10.332, 2.696], [1.39, 11.593, 5.04], [5.911, 8.554, 4.441], [11.412, 3.477, 2.85], [9.327, 5.585, 4.45]]}}, "structure_relaxed_by_dft": {"cubic_cell_side_angstrom": 11.676, "positions_angstrom": {"N": [[10.67, 5.869, 7.755], [7.598, 9.715, 10.525], [5.481, 5.588, 0.832], [2.306, 11.009, 8.964], [2.824, 10.611, 5.088], [6.171, 5.786, 9.738], [6.902, 6.168, 6.982], [4.173, 1.066, 0.099], [0.819, 11.62, 3.389], [0.829, 6.445, 9.665], [5.318, 3.752, 7.725], [4.614, 1.107, 2.97], [4.331, 5.632, 5.914], [5.818, 8.321, 8.688], [4.732, 10.492, 10.227], [7.346, 0.057, 2.617], [8.584, 7.246, 8.964], [10.548, 7.718, 11.352], [0.694, 1.189, 7.713], [1.943, 1.654, 1.619], [5.885, 7.753, 2.806], [4.57, 1.226, 5.888], [8.709, 9.173, 1.386], [0.089, 3.726, 6.23], [2.858, 8.225, 8.569], [4.274, 1.318, 8.8], [1.005, 9.111, 10.497], [2.654, 10.223, 0.741], [8.002, 6.876, 11.562], [5.473, 10.345, 4.388], [11.583, 9.837, 1.29], [5.842, 8.169, 11.666], [2.815, 3.198, 6.984], [1.719, 5.886, 7.077], [0.617, 0.221, 10.966], [5.258, 10.405, 1.465], [2.074, 2.07, 10.249], [3.928, 3.519, 1.697], [3.558, 5.522, 8.638], [9.825, 11.396, 2.666], [7.49, 8.408, 5.22], [4.419, 3.705, 10.6], [4.507, 10.388, 7.346], [1.584, 1.661, 4.956]], "Si": [[5.074, 8.648, 1.531], [6.87, 3.324, 4.742], [2.2, 6.584, 8.614], [4.179, 10.984, 0.177], [8.514, 9.8, 4.96], [11.504, 6.517, 4.418], [2.519, 8.977, 4.374], [4.392, 11.087, 5.711], [11.247, 3.812, 11.65], [6.354, 6.434, 11.331], [0.625, 7.484, 11.006], [7.831, 4.632, 2.946], [2.044, 6.5, 1.017], [0.129, 8.812, 4.786], [7.654, 8.619, 0.075], [1.618, 9.397, 8.89], [1.079, 10.378, 11.675], [4.379, 8.61, 7.706], [5.89, 4.844, 6.409], [10.418, 3.535, 5.079], [10.265, 8.945, 0.764], [9.35, 6.707, 10.463], [11.474, 9.201, 7.271], [3.79, 4.325, 3.308], [4.795, 2.212, 4.362], [5.662, 11.362, 2.868], [3.79, 2.073, 10.35], [1.046, 1.809, 0.038], [4.297, 2.29, 7.334], [11.305, 10.562, 2.913], [11.435, 11.542, 6.791], [2.828, 8.722, 1.828], [1.345, 0.74, 9.347], [8.152, 6.955, 5.974], [1.06, 1.647, 3.177], [11.055, 5.305, 9.462], [9.032, 11.642, 6.463], [1.337, 5.28, 2.97], [4.222, 7.442, 5.655], [4.908, 4.678, 9.23], [4.065, 4.645, 0.409], [3.141, 4.921, 7.04], [1.277, 2.475, 6.496], [6.03, 9.347, 10.101], [9.747, 7.373, 7.641], [4.021, 11.244, 8.794], [6.894, 6.921, 8.568], [9.423, 3.16, 1.539], [8.779, 1.15, 2.83], [5.783, 5.906, 2.556], [8.742, 1.883, 5.094], [0.156, 5.459, 6.536], [3.683, 1.801, 1.613], [8.438, 10.37, 2.676], [1.378, 11.602, 5.037], [5.908, 8.549, 4.425], [11.357, 3.47, 2.929], [9.322, 5.557, 4.493]]}}, "run_times": ["melt and quenches on learned NEPs in LAMMPS, and an anneal on PET-MAD-S 1.6, 6 runs (98 to 102 atoms): 5,790 to 6,108 s each on 4 vCPUs (AMD EPYC).", "r²SCAN+rVV10 relaxation in VASP, 3 runs (98 to 102 atoms): 690 to 1,287 s each on 16 vCPUs (AMD EPYC).", "r²SCAN response to a field in VASP, 3 runs (98 to 102 atoms): 1,799 to 5,830 s each on 16 vCPUs (AMD EPYC).", "r²SCAN response to a field in VASP (again, by damped steps, as the Born charges had missed their sum rule), with no result: 3,641 s on 16 vCPUs (Intel Xeon).", "r²SCAN+rVV10 elastic constants in VASP, 3 runs (98 to 102 atoms): 791 to 1,365 s each on 16 vCPUs (AMD EPYC).", "HSE06 levels in VASP, 3 runs (98 to 102 atoms): 92 to 211 s each on 16 vCPUs (AMD EPYC).", "r²SCAN optical spectrum in VASP, 3 runs (98 to 102 atoms): 409 to 875 s each on 16 vCPUs (AMD EPYC, Intel Xeon).", "r²SCAN response to a field in VASP (again, by damped steps, as the Born charges had missed their sum rule), 2 runs (98 to 102 atoms): 5,314 to 6,019 s each on 16 vCPUs (AMD EPYC).", "r²SCAN+rVV10 force constants in VASP, 2 runs (98 to 102 atoms): 707 to 884 s each on 16 vCPUs (AMD EPYC)."]}